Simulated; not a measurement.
{"formula": "TaSeS", "space_group": "P3m1", "property": "electric field gradients and quadrupole couplings", "method": {"name": "r²SCAN+rVV10", "program": "dft", "known_error": "In our tests on 74 crystals, 83 quadrupole couplings of various elements lay typically 10% from the measured ones, and within 25% four times in five, though small ones can be far off."}, "notes": ["The gradients are for atoms at rest. Vzz is the tensor's principal value of largest size. A coupling is the size of eQVzz/h, for the isotope's tabulated quadrupole moment Q (Stone, IAEA, INDC(NDS)-0833, 2021).", "Spin–orbit coupling is left out, which can move the gradients at and beside Ta. In our tests it moved some heavy elements' by next to nothing, and Bi's in Bi₂Se₃ by over half."], "caution": "Some of these results are doubtful; see the notes after them.", "values": {"sites": {"Ta": {"Vzz_1e21_V_per_m2": -16.1, "asymmetry": 0.0, "isotope": "181Ta", "quadrupole_coupling_size_MHz": 1234, "highest_NQR_line_MHz": 264}, "Se": {"Vzz_1e21_V_per_m2": -2.79, "asymmetry": 0.0}, "S": {"Vzz_1e21_V_per_m2": -0.61, "asymmetry": 0.0, "Vzz_axis": "along c", "isotope": "33S", "quadrupole_coupling_size_MHz": 1.03, "highest_NQR_line_MHz": 0.513}}}, "structure": {"cell": {"a": 3.425, "c": 6.127}, "sites": [["Ta", "1a", 0, 0, 0], ["Se", "1b", "1/3", "2/3", 0.2732], ["S", "1c", "2/3", "1/3", 0.7586]], "relaxed_in": "r²SCAN+rVV10", "starting_structure": "a calculated one from the Materials Project"}, "ground_state": {"method": "r²SCAN+rVV10", "program": "dft", "energy_above_hull_meV_per_atom": 33, "magnetic_order": "none"}, "notes_on_the_results": {"notes": ["By Löwdin's projections, S's p orbital along the axis of Vzz holds 1.53 electrons, and the two across it 1.48 each on average. These counts move charge from anions to cations, so they compare only between sites with like neighbours, and to about 0.03 electron. In our tests an imbalance of under 0.2 electron followed the gradient poorly.", "At Ta and Se, a coarser mesh of k-points may change the gradient by up to a quarter, or by 0.04 × 10²¹ V/m² where it is small.", "The remaining notes are on the crystal's structure and ground state.", "Another structure of this formula, one from our own calculations in space group Pmma, lies 31 meV per atom below the crystal."]}, "run_times": {"this_property": ["r²SCAN+rVV10 single point with electric field gradients, 2 runs (3 atoms): 12 s (7,776 k-points) and 26 s (19,494 k-points) on 16 vCPUs (Intel Xeon).", "r²SCAN+rVV10 single point (3 atoms, 3,993 k-points): 51 s on 4 vCPUs (Intel Xeon).", "Together these used 14 vCPU-minutes."]}}